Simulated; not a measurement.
{"formula": "Be3Mn4Si3O12S", "space_group": "P-43n", "property": "the elastic constants, and the bulk, shear and Young's moduli", "method": {"name": "small strains, starting from the crystal as relaxed in RPBE", "program": "our DFT code", "run_in": "RPBE", "as_run": ["Our DFT code strained the relaxed crystal, in RPBE."], "in_general": "The cell is strained slightly along each independent direction, its atoms are relaxed, and the elastic constants are read from the stresses, in the ground state's own method and magnetic order. The moduli are Hill's means for a dense polycrystal at 0 K. They say how a perfect crystal gives at first, and nothing of when it yields or breaks. Our DFT code, VASP or ABINIT gives the forces and stresses, and our own scripts fit the constants to them. Outside our DFT code they also relax the atoms, and they correct VASP's stress for its cutoff."}, "notes": ["Our DFT code strained the relaxed crystal, in RPBE."], "structure": {"cell": {"a": 8.395}, "sites": [["Be", "6c", 0.25, 0.5, 0], ["Mn", "8e", 0.1681, 0.1681, 0.1681], ["Si", "6d", 0.25, 0, 0.5], ["O", "24i", 0.0854, 0.36, 0.6407], ["S", "2a", 0, 0, 0]], "relaxed_in": "RPBE", "starting_structure": "a calculated one from the Materials Project"}, "values": {"bulk_modulus_in_GPa": 103, "shear_modulus_in_GPa": 45, "Young's_modulus_in_GPa": 118}, "notes_on_the_results": {"notes": ["Elastic constants in GPa (atoms relaxed under strains of about 1%, averaged over magnetic domains): C₁₁ = 152, C₁₂ = 79.1, C₄₄ = 51.8.", "A polycrystal, by Hill's mean: bulk modulus 103 GPa, shear modulus 44.9 GPa, Young's modulus 118 GPa, Poisson's ratio 0.31."]}, "run_times": {"this_calculation": ["Our DFT code, RPBE relaxation in a fixed cell for the elastic constants, 5 runs (46 atoms, 36 k-points, spin-polarised): from 45 s (2 steps) to 3.4 min (5 steps) on 16 vCPUs, summing to 9.7 min."]}}